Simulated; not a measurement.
{"formula": "Rb2LiTiF6", "space_group": "Immm", "property": "effective masses", "method": {"name": "r²SCAN+U without spin–orbit coupling or phonons, as the bare bands' conductivity masses, averaged over each edge's carriers at 300 K", "program": "The DFT code and BoltzTraP2 26.3.1"}, "notes": ["A carrier's mass is the harmonic mean over directions.", "The distance to the next band is the least at one k-point, among the states within 0.1 eV of the edge.", "A density-of-states mass is that of one band with both spins which would hold as many carriers.", "The moments are held in their order, which a real crystal may have lost at 300 K. Another order, even of nearly the same energy, can halve or double a heavy mass.", "Values are capped at 50 mₑ. A heavier mass is only rough, and the interpolation's noise can make it far too light.", "These masses can depend strongly on the U, and with the same U two codes differed by a quarter in one of our tests. Real carriers in such a crystal may hop as small polarons, which are left out.", "Coordinates of k are in the reciprocal axes of the conventional cell.", "The remaining notes are on the crystal's structure and ground state.", "In our tests on five chlorides and bromides, the gap in r²SCAN with a U was up to 1.5 eV too narrow. We have tested no fluoride, whose gap may be several eV too narrow.", "r²SCAN+U can choose the wrong magnetic order, or give one to a crystal that really has none.", "A U can give moments to a compound with one d electron that really has none, as it does the metal SrVO₃, and VO₂, whose ions really pair.", "With a U, an order of the d orbitals can distort a crystal far more than it really does."], "caution": "Some of these results are doubtful; see the notes after them.", "values": {"electron_mass_mₑ": 23, "electron_masses_by_direction_mₑ": {"along a": 12, "along b": 29, "along c": "over 50"}, "electron_density_of_states_mass_mₑ": 18, "effective_density_of_conduction_states_at_300_K_per_cm3": 1.9e+21, "conduction_bottom_at": "Γ", "distance_to_the_next_conduction_band_of_its_spin_eV": 0.0, "distance_to_the_conduction_bottom_of_the_other_spin_eV": 0.62, "hole_mass_mₑ": 23, "hole_masses_by_direction_mₑ": {"along c": 15, "along a": 29, "along b": 34}, "hole_density_of_states_mass_mₑ": 8.8, "effective_density_of_valence_states_at_300_K_per_cm3": 6.5e+20, "valence_top_at": "zone-boundary point k = (0, 0, 1)", "distance_to_the_next_valence_band_of_its_spin_eV": "over 3", "distance_to_the_valence_top_of_the_other_spin_eV": "over 3"}, "structure": {"cell": {"a": 5.781, "b": 5.873, "c": 8.274}, "sites": [["Rb", "4i", 0, 0, 0.2517], ["Li", "2b", 0, 0.5, 0.5], ["Ti", "2d", 0.5, 0, 0.5], ["F", "4j", 0.5, 0, 0.2559], ["F", "8n", 0.237, 0.2573, 0]], "relaxed_in": "r²SCAN+U (U = 1.4 eV on Ti)", "starting_structure": "a calculated one from the Materials Project"}, "ground_state": {"method": "r²SCAN+U", "program": "dft", "energy_above_hull_meV_per_atom": 0, "magnetic_order": "ferromagnetic", "kind_of_order_is_decided_in_this_method": false}, "notes_on_the_results": {"notes": ["The conduction band comes within 0.02 eV of its bottom at the zone-boundary point k = (0, 0, 1) too.", "Electrons, whose edge lies at Γ: 12.5 mₑ along a, 28.8 along b and 54 along c, with a harmonic mean of 22.5. Their band comes within 0.02 eV of that edge at the zone-boundary point k = (0, 0, 1), where the gap counts as direct. Their density-of-states mass, that of one band with both spins which would hold as many carriers as all their valleys do, is 18.0 mₑ. Two bands of one spin meet at the edge, to within 5 meV. The other spin's edge lies about 0.62 eV higher.", "Holes, whose edge lies at the zone-boundary point k = (0, 0, 1): 15.1 mₑ along c, 28.7 along a and 33.5 along b, with a harmonic mean of 22.9. Their density-of-states mass, that of one band with both spins which would hold as many carriers as all their valleys do, is 8.78 mₑ. At the edge's own wavevector, the next band of its spin lies 4.54 eV lower. Among the states within 0.1 eV of the edge, that vertical distance falls to about 4.31 eV. The other spin's edge lies about 4.34 eV lower.", "The remaining notes are on the crystal's structure and ground state.", "The crystal's structure is within 0.1 Å of space group Fm-3m.", "The crystal's relaxation began in space group Fm-3m with 10 atoms in the primitive cell, and didn't keep that symmetry.", "The magnetic order is undecided, since the lowest states are too close to rank with confidence.", "The gap depends on the order: in r²SCAN+U and on the same k-points, another state, with opposed spins and no net moment, has a gap that is 0.07 eV wider."], "on_the_method": {"known_error": "We have no test on magnets or on bands as narrow as its electrons' and holes', whose masses depend strongly on the functional and the U, and whose real carriers often hop as small polarons."}}, "run_times": {"this_property": ["r²SCAN+U single point with band energies, 4 runs (10 atoms, 300 k-points, spin-polarised): from 13 s (bands at 87 k-points) to 26 s (bands at 320 k-points) on 16 vCPUs (Intel Xeon), summing to 77 s.", "BoltzTraP2, band interpolation and Boltzmann transport (10 atoms, 3 bands, 115 irreducible k-points): 5 s on 4 vCPUs (Intel Xeon).", "Together these used 21 vCPU-minutes."]}}